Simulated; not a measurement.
{"formula": "Al2MoO4(TeO3)2", "space_group": "Pnma", "property": "electric field gradients and quadrupole couplings", "method": {"name": "r²SCAN", "program": "dft", "known_error": "In our tests on 74 crystals, 83 quadrupole couplings of various elements lay typically 10% from the measured ones, and within 25% four times in five, though small ones can be far off."}, "notes": ["The gradients are for atoms at rest. Vzz is the tensor's principal value of largest size. A coupling is the size of eQVzz/h, for the isotope's tabulated quadrupole moment Q (Stone, IAEA, INDC(NDS)-0833, 2021). A site's number counts its element's sites in the structure's order.", "Spin–orbit coupling is left out, which can move the gradients at and beside Te. In our tests it moved some heavy elements' by next to nothing, and Bi's in Bi₂Se₃ by over half.", "The remaining notes are on the crystal's structure and ground state.", "In a wide-gap oxide of Ti, V, Nb, Ta, Mo or W, the gap in r²SCAN is typically 0 to 15% below the measured edge of absorption, by our tests."], "caution": "Some of these results are doubtful; see the notes after them.", "values": {"sites": {"Al": {"Vzz_1e21_V_per_m2": 1.98, "asymmetry": 0.45, "Vzz_axis": "at 86° to its shortest bond (to O)", "isotope": "27Al", "quadrupole_coupling_size_MHz": 7.01, "highest_NQR_line_MHz": 2.03}, "Mo": {"Vzz_1e21_V_per_m2": -8.67, "asymmetry": 0.5, "isotope": "95Mo", "quadrupole_coupling_size_MHz": 4.61, "highest_NQR_line_MHz": 1.33}, "Te1": {"Vzz_1e21_V_per_m2": -50.3, "asymmetry": 0.09}, "Te2": {"Vzz_1e21_V_per_m2": -50.1, "asymmetry": 0.16}, "O1": {"Vzz_1e21_V_per_m2": 10.0, "asymmetry": 0.64, "isotope": "17O", "quadrupole_coupling_size_MHz": 6.19, "highest_NQR_line_MHz": 1.74}, "O2": {"Vzz_1e21_V_per_m2": -4.82, "asymmetry": 0.7, "isotope": "17O", "quadrupole_coupling_size_MHz": 2.99, "highest_NQR_line_MHz": 0.83}, "O3": {"Vzz_1e21_V_per_m2": 11.2, "asymmetry": 0.86, "isotope": "17O", "quadrupole_coupling_size_MHz": 6.96, "highest_NQR_line_MHz": 1.89}, "O4": {"Vzz_1e21_V_per_m2": -5.92, "asymmetry": 0.68, "isotope": "17O", "quadrupole_coupling_size_MHz": 3.66, "highest_NQR_line_MHz": 1.02}, "O5": {"Vzz_1e21_V_per_m2": 3.82, "asymmetry": 0.32, "isotope": "17O", "quadrupole_coupling_size_MHz": 2.36, "highest_NQR_line_MHz": 0.696}, "O6": {"Vzz_1e21_V_per_m2": 10.7, "asymmetry": 0.62, "isotope": "17O", "quadrupole_coupling_size_MHz": 6.65, "highest_NQR_line_MHz": 1.87}, "O7": {"Vzz_1e21_V_per_m2": 10.0, "asymmetry": 0.39, "isotope": "17O", "quadrupole_coupling_size_MHz": 6.22, "highest_NQR_line_MHz": 1.81}}}, "structure": {"cell": {"a": 8.763, "b": 5.888, "c": 14.935}, "sites": [["Al", "8d", 0.0068, 0.0036, 0.1509], ["Mo", "4c", 0.3207, 0.25, 0.1665], ["Te", "4c", 0.2512, 0.25, 0.4922], ["Te", "4c", 0.3119, 0.25, 0.8205], ["O", "4c", 0.0956, 0.25, 0.7962], ["O", "4c", 0.1201, 0.25, 0.1071], ["O", "4c", 0.4005, 0.25, 0.5844], ["O", "4c", 0.4128, 0.25, 0.2786], ["O", "8d", 0.096, 0.522, 0.6132], ["O", "8d", 0.1602, 0.5106, 0.2372], ["O", "8d", 0.1604, 0.5138, 0.9261]], "relaxed_in": "r²SCAN", "starting_structure": "a guess, made by putting other elements into another crystal's structure, and relaxing or resizing it with learned potentials"}, "ground_state": {"method": "r²SCAN", "program": "dft", "energy_above_hull_meV_per_atom": 0, "magnetic_order": "none"}, "notes_on_the_results": {"notes": ["By Löwdin's projections, Al's p orbital along the axis of Vzz holds 0.42 electrons, and the two across it 0.44 each on average. These counts move charge from anions to cations, so they compare only between sites with like neighbours, and to about 0.03 electron. In our tests an imbalance of under 0.2 electron followed the gradient poorly.", "Where the asymmetry is near 1, Vzz's sign and axis say little."]}, "run_times": {"this_property": ["r²SCAN single point with electric field gradients (60 atoms, 60 k-points): 23 s on 16 vCPUs (AMD EPYC).", "r²SCAN single point (60 atoms, 60 k-points): 44 s on 16 vCPUs (Intel Xeon).", "Together these used 18 vCPU-minutes."]}}